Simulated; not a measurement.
{"series": "Core levels after adsorption of SiMe3(OH) on Ru(0001)", "what_changes": "how the surface is ended", "about": "These values are gathered from the members' own records, and the series may have further members that aren't given here. A pair of members is compared in the methods that have both. The methods disagree on it if two put it in opposite orders, each by more than any stated margin, and it's otherwise too close to tell if one is within that margin. Signs are counted likewise. A percentage is null where the mean size is within the margin. Agreement between methods doesn't show that they're right.", "quantities": [{"quantity": "Si 2p3/2 binding energy from the Fermi level, in eV", "methods_and_checks": ["Plane-wave PAW DFT in VASP 6.6.1, as the difference of total energies with and without a core hole, corrected on a surface for the hole's periodic images. Each functional takes the same structure, which r²SCAN+rVV10 in our DFT code relaxed, mostly from a learned potential's proposal. Each element's binding energies are tied to one measured line, so the functionals' agreement on their size shows little, and it's their changes between members that test them. The runs have a frozen core, and on our test molecules r²SCAN's 2p shifts of Al, Si, P and S were on average 6 to 7% larger than all-electron PySCF's, by up to 0.6 eV, and some metals' were off by as large a share or more. A small shift whose initial- and final-state parts nearly cancel can be off by a larger one. A member with unlike atoms of an element gives the sort that its note names. Unless the quantity names an element, that atom can be of another element from one member to the next, as the one that binds comes first. Outside metals each face has its own zero, its vacuum level, so a change of binding energy between faces includes that of their potentials, and spectra wouldn't show it as it stands. Members can differ in their site and coverage, and their own records have the known errors."], "members": [{"member": "bare Ru(0001)", "note": "2p3/2 of Si in SiMe3(OH), bonded to O and 3 C; its own record has a doubt; its sort is unchecked against measurements. With a hole in every cell the work function is under 2 eV, so the species probably draws too many electrons.", "r²SCAN": 101.25, "RPBE": 101.2, "PBEsol": 101.06}, {"member": "Ru(0001), with a quarter layer of O in hcp hollows (2×2)", "note": "2p3/2 of Si in SiMe3(OH), bonded to O and 3 C; its own record has a doubt; its sort is unchecked against measurements. With a hole in every cell the work function is under 2 eV, so the species probably draws too many electrons.", "r²SCAN": 101.11, "RPBE": 101.14, "PBEsol": 101.0}], "agreement": {"margin": 0.1, "all methods": {"on_each_member's_sign": {"agree": 2, "disagree": 0}, "on_each_pair's_order": {"agree": 0, "disagree": 0, "too_close_to_tell": 1}}, "RPBE against r²SCAN": {"on_each_member's_sign": {"agree": 2, "disagree": 0}, "on_each_pair's_order": {"agree": 0, "disagree": 0, "too_close_to_tell": 1}, "mean_difference": -0.01, "mean_absolute_difference_as_percent_of_the_mean_size": 0.0, "mean_absolute_difference_in_changes_between_members_as_percent_of_their_mean_size": 57.1}, "PBEsol against r²SCAN": {"on_each_member's_sign": {"agree": 2, "disagree": 0}, "on_each_pair's_order": {"agree": 0, "disagree": 0, "too_close_to_tell": 1}, "mean_difference": -0.15, "mean_absolute_difference_as_percent_of_the_mean_size": 0.1, "mean_absolute_difference_in_changes_between_members_as_percent_of_their_mean_size": 57.1}}}, {"quantity": "shift from free SiMe3(OH)'s Si bonded to O and 3 C, in eV", "methods_and_checks": ["Plane-wave PAW DFT in VASP 6.6.1, as the difference of total energies with and without a core hole, corrected on a surface for the hole's periodic images. Each functional takes the same structure, which r²SCAN+rVV10 in our DFT code relaxed, mostly from a learned potential's proposal. Each element's binding energies are tied to one measured line, so the functionals' agreement on their size shows little, and it's their changes between members that test them. The runs have a frozen core, and on our test molecules r²SCAN's 2p shifts of Al, Si, P and S were on average 6 to 7% larger than all-electron PySCF's, by up to 0.6 eV, and some metals' were off by as large a share or more. A small shift whose initial- and final-state parts nearly cancel can be off by a larger one. A member with unlike atoms of an element gives the sort that its note names. Unless the quantity names an element, that atom can be of another element from one member to the next, as the one that binds comes first. Outside metals each face has its own zero, its vacuum level, so a change of binding energy between faces includes that of their potentials, and spectra wouldn't show it as it stands. Members can differ in their site and coverage, and their own records have the known errors."], "members": [{"member": "bare Ru(0001)", "note": "2p3/2 of Si in SiMe3(OH), bonded to O and 3 C; counted from free SiMe3(OH)'s Si bonded to O and 3 C; its own record has a doubt; its sort is unchecked against measurements. With a hole in every cell the work function is under 2 eV, so the species probably draws too many electrons.", "r²SCAN": -0.17, "RPBE": -0.32, "PBEsol": -0.23}, {"member": "Ru(0001), with a quarter layer of O in hcp hollows (2×2)", "note": "2p3/2 of Si in SiMe3(OH), bonded to O and 3 C; counted from free SiMe3(OH)'s Si bonded to O and 3 C; its own record has a doubt; its sort is unchecked against measurements. With a hole in every cell the work function is under 2 eV, so the species probably draws too many electrons.", "r²SCAN": -0.15, "RPBE": -0.23, "PBEsol": -0.15}], "agreement": {"margin": 0.1, "all methods": {"on_each_member's_sign": {"agree": 2, "disagree": 0}, "on_each_pair's_order": {"agree": 0, "disagree": 0, "too_close_to_tell": 1}}, "RPBE against r²SCAN": {"on_each_member's_sign": {"agree": 2, "disagree": 0}, "on_each_pair's_order": {"agree": 0, "disagree": 0, "too_close_to_tell": 1}, "mean_difference": -0.115, "mean_absolute_difference_as_percent_of_the_mean_size": 71.9, "mean_absolute_difference_in_changes_between_members_as_percent_of_their_mean_size": null}, "PBEsol against r²SCAN": {"on_each_member's_sign": {"agree": 2, "disagree": 0}, "on_each_pair's_order": {"agree": 0, "disagree": 0, "too_close_to_tell": 1}, "mean_difference": -0.03, "mean_absolute_difference_as_percent_of_the_mean_size": 18.8, "mean_absolute_difference_in_changes_between_members_as_percent_of_their_mean_size": null}}}, {"quantity": "O 1s binding energy from the Fermi level, in eV", "methods_and_checks": ["Plane-wave PAW DFT in VASP 6.6.1, as the difference of total energies with and without a core hole, corrected on a surface for the hole's periodic images. Each functional takes the same structure, which r²SCAN+rVV10 in our DFT code relaxed, mostly from a learned potential's proposal. Each element's binding energies are tied to one measured line, so the functionals' agreement on their size shows little, and it's their changes between members that test them. The runs have a frozen core, and on our test molecules r²SCAN's 2p shifts of Al, Si, P and S were on average 6 to 7% larger than all-electron PySCF's, by up to 0.6 eV, and some metals' were off by as large a share or more. A small shift whose initial- and final-state parts nearly cancel can be off by a larger one. A member with unlike atoms of an element gives the sort that its note names. Unless the quantity names an element, that atom can be of another element from one member to the next, as the one that binds comes first. Outside metals each face has its own zero, its vacuum level, so a change of binding energy between faces includes that of their potentials, and spectra wouldn't show it as it stands. Members can differ in their site and coverage, and their own records have the known errors."], "members": [{"member": "bare Ru(0001)", "note": "1s of O in SiMe3(OH), bonded to H and Si, and to Ru of the surface; its sort is unchecked against measurements", "r²SCAN": 532.41, "RPBE": 532.33, "PBEsol": 532.34}, {"member": "Ru(0001), with a quarter layer of O in hcp hollows (2×2)", "note": "1s of O in SiMe3(OH), bonded to H and Si, and to Ru of the surface; its sort is unchecked against measurements", "r²SCAN": 532.36, "RPBE": 532.31, "PBEsol": 532.32}], "agreement": {"margin": 0.1, "all methods": {"on_each_member's_sign": {"agree": 2, "disagree": 0}, "on_each_pair's_order": {"agree": 0, "disagree": 0, "too_close_to_tell": 1}}, "RPBE against r²SCAN": {"on_each_member's_sign": {"agree": 2, "disagree": 0}, "on_each_pair's_order": {"agree": 0, "disagree": 0, "too_close_to_tell": 1}, "mean_difference": -0.065, "mean_absolute_difference_as_percent_of_the_mean_size": 0.0, "mean_absolute_difference_in_changes_between_members_as_percent_of_their_mean_size": null}, "PBEsol against r²SCAN": {"on_each_member's_sign": {"agree": 2, "disagree": 0}, "on_each_pair's_order": {"agree": 0, "disagree": 0, "too_close_to_tell": 1}, "mean_difference": -0.055, "mean_absolute_difference_as_percent_of_the_mean_size": 0.0, "mean_absolute_difference_in_changes_between_members_as_percent_of_their_mean_size": null}}}, {"quantity": "shift from free SiMe3(OH)'s O bonded to H and Si, in eV", "methods_and_checks": ["Plane-wave PAW DFT in VASP 6.6.1, as the difference of total energies with and without a core hole, corrected on a surface for the hole's periodic images. Each functional takes the same structure, which r²SCAN+rVV10 in our DFT code relaxed, mostly from a learned potential's proposal. Each element's binding energies are tied to one measured line, so the functionals' agreement on their size shows little, and it's their changes between members that test them. The runs have a frozen core, and on our test molecules r²SCAN's 2p shifts of Al, Si, P and S were on average 6 to 7% larger than all-electron PySCF's, by up to 0.6 eV, and some metals' were off by as large a share or more. A small shift whose initial- and final-state parts nearly cancel can be off by a larger one. A member with unlike atoms of an element gives the sort that its note names. Unless the quantity names an element, that atom can be of another element from one member to the next, as the one that binds comes first. Outside metals each face has its own zero, its vacuum level, so a change of binding energy between faces includes that of their potentials, and spectra wouldn't show it as it stands. Members can differ in their site and coverage, and their own records have the known errors."], "members": [{"member": "bare Ru(0001)", "note": "1s of O in SiMe3(OH), bonded to H and Si, and to Ru of the surface; counted from free SiMe3(OH)'s O bonded to H and Si; its sort is unchecked against measurements", "r²SCAN": -0.67, "RPBE": -0.83, "PBEsol": -0.63}, {"member": "Ru(0001), with a quarter layer of O in hcp hollows (2×2)", "note": "1s of O in SiMe3(OH), bonded to H and Si, and to Ru of the surface; counted from free SiMe3(OH)'s O bonded to H and Si; its sort is unchecked against measurements", "r²SCAN": -0.57, "RPBE": -0.7, "PBEsol": -0.52}], "agreement": {"margin": 0.1, "all methods": {"on_each_member's_sign": {"agree": 2, "disagree": 0}, "on_each_pair's_order": {"agree": 0, "disagree": 0, "too_close_to_tell": 1}}, "RPBE against r²SCAN": {"on_each_member's_sign": {"agree": 2, "disagree": 0}, "on_each_pair's_order": {"agree": 0, "disagree": 0, "too_close_to_tell": 1}, "mean_difference": -0.145, "mean_absolute_difference_as_percent_of_the_mean_size": 23.4, "mean_absolute_difference_in_changes_between_members_as_percent_of_their_mean_size": 30.0}, "PBEsol against r²SCAN": {"on_each_member's_sign": {"agree": 2, "disagree": 0}, "on_each_pair's_order": {"agree": 0, "disagree": 0, "too_close_to_tell": 1}, "mean_difference": 0.045, "mean_absolute_difference_as_percent_of_the_mean_size": 7.3, "mean_absolute_difference_in_changes_between_members_as_percent_of_their_mean_size": 10.0}}}, {"quantity": "C 1s binding energy from the Fermi level, in eV", "methods_and_checks": ["Plane-wave PAW DFT in VASP 6.6.1, as the difference of total energies with and without a core hole, corrected on a surface for the hole's periodic images. Each functional takes the same structure, which r²SCAN+rVV10 in our DFT code relaxed, mostly from a learned potential's proposal. Each element's binding energies are tied to one measured line, so the functionals' agreement on their size shows little, and it's their changes between members that test them. The runs have a frozen core, and on our test molecules r²SCAN's 2p shifts of Al, Si, P and S were on average 6 to 7% larger than all-electron PySCF's, by up to 0.6 eV, and some metals' were off by as large a share or more. A small shift whose initial- and final-state parts nearly cancel can be off by a larger one. A member with unlike atoms of an element gives the sort that its note names. Unless the quantity names an element, that atom can be of another element from one member to the next, as the one that binds comes first. Outside metals each face has its own zero, its vacuum level, so a change of binding energy between faces includes that of their potentials, and spectra wouldn't show it as it stands. Members can differ in their site and coverage, and their own records have the known errors."], "members": [{"member": "bare Ru(0001)", "note": "1s of C in SiMe3(OH), bonded to 3 H and Si; its sort is unchecked against measurements", "r²SCAN": 284.01, "RPBE": 284.05, "PBEsol": 283.92}, {"member": "Ru(0001), with a quarter layer of O in hcp hollows (2×2)", "note": "1s of C in SiMe3(OH), bonded to 3 H and Si; its own record has a doubt; its sort is unchecked against measurements. With a hole in every cell the work function is under 2 eV, so the species probably draws too many electrons.", "r²SCAN": 284.02, "RPBE": 284.13, "PBEsol": 283.99}], "agreement": {"margin": 0.1, "all methods": {"on_each_member's_sign": {"agree": 2, "disagree": 0}, "on_each_pair's_order": {"agree": 0, "disagree": 0, "too_close_to_tell": 1}}, "RPBE against r²SCAN": {"on_each_member's_sign": {"agree": 2, "disagree": 0}, "on_each_pair's_order": {"agree": 0, "disagree": 0, "too_close_to_tell": 1}, "mean_difference": 0.075, "mean_absolute_difference_as_percent_of_the_mean_size": 0.0, "mean_absolute_difference_in_changes_between_members_as_percent_of_their_mean_size": null}, "PBEsol against r²SCAN": {"on_each_member's_sign": {"agree": 2, "disagree": 0}, "on_each_pair's_order": {"agree": 0, "disagree": 0, "too_close_to_tell": 1}, "mean_difference": -0.06, "mean_absolute_difference_as_percent_of_the_mean_size": 0.0, "mean_absolute_difference_in_changes_between_members_as_percent_of_their_mean_size": null}}}, {"quantity": "shift from free SiMe3(OH)'s C bonded to 3 H and Si, in eV", "methods_and_checks": ["Plane-wave PAW DFT in VASP 6.6.1, as the difference of total energies with and without a core hole, corrected on a surface for the hole's periodic images. Each functional takes the same structure, which r²SCAN+rVV10 in our DFT code relaxed, mostly from a learned potential's proposal. Each element's binding energies are tied to one measured line, so the functionals' agreement on their size shows little, and it's their changes between members that test them. The runs have a frozen core, and on our test molecules r²SCAN's 2p shifts of Al, Si, P and S were on average 6 to 7% larger than all-electron PySCF's, by up to 0.6 eV, and some metals' were off by as large a share or more. A small shift whose initial- and final-state parts nearly cancel can be off by a larger one. A member with unlike atoms of an element gives the sort that its note names. Unless the quantity names an element, that atom can be of another element from one member to the next, as the one that binds comes first. Outside metals each face has its own zero, its vacuum level, so a change of binding energy between faces includes that of their potentials, and spectra wouldn't show it as it stands. Members can differ in their site and coverage, and their own records have the known errors."], "members": [{"member": "bare Ru(0001)", "note": "1s of C in SiMe3(OH), bonded to 3 H and Si; counted from free SiMe3(OH)'s C bonded to 3 H and Si (the one at 289.81 eV in r²SCAN, 1.86 Å from its heavy neighbour); its sort is unchecked against measurements. Of its like atoms that share a line, only the one with the hole gives the shift. They differ in the gas, so a step to another member can include a change of atom.", "r²SCAN": -0.75, "RPBE": -0.86, "PBEsol": -0.77}, {"member": "Ru(0001), with a quarter layer of O in hcp hollows (2×2)", "note": "1s of C in SiMe3(OH), bonded to 3 H and Si; counted from free SiMe3(OH)'s C bonded to 3 H and Si; its own record has a doubt; its sort is unchecked against measurements. With a hole in every cell the work function is under 2 eV, so the species probably draws too many electrons.", "r²SCAN": -0.63, "RPBE": -0.68, "PBEsol": -0.62}], "agreement": {"margin": 0.1, "all methods": {"on_each_member's_sign": {"agree": 2, "disagree": 0}, "on_each_pair's_order": {"agree": 1, "disagree": 0}}, "RPBE against r²SCAN": {"on_each_member's_sign": {"agree": 2, "disagree": 0}, "on_each_pair's_order": {"agree": 1, "disagree": 0}, "mean_difference": -0.08, "mean_absolute_difference_as_percent_of_the_mean_size": 11.6, "mean_absolute_difference_in_changes_between_members_as_percent_of_their_mean_size": 50.0}, "PBEsol against r²SCAN": {"on_each_member's_sign": {"agree": 2, "disagree": 0}, "on_each_pair's_order": {"agree": 1, "disagree": 0}, "mean_difference": -0.005, "mean_absolute_difference_as_percent_of_the_mean_size": 2.2, "mean_absolute_difference_in_changes_between_members_as_percent_of_their_mean_size": 25.0}}}, {"quantity": "shift from the substrate's own line, of a surface atom that the species has changed, in eV", "methods_and_checks": ["Plane-wave PAW DFT in VASP 6.6.1, as the difference of total energies with and without a core hole, corrected on a surface for the hole's periodic images. Each functional takes the same structure, which r²SCAN+rVV10 in our DFT code relaxed, mostly from a learned potential's proposal. Each element's binding energies are tied to one measured line, so the functionals' agreement on their size shows little, and it's their changes between members that test them. The runs have a frozen core, and on our test molecules r²SCAN's 2p shifts of Al, Si, P and S were on average 6 to 7% larger than all-electron PySCF's, by up to 0.6 eV, and some metals' were off by as large a share or more. A small shift whose initial- and final-state parts nearly cancel can be off by a larger one. A member with unlike atoms of an element gives the sort that its note names. Unless the quantity names an element, that atom can be of another element from one member to the next, as the one that binds comes first. Outside metals each face has its own zero, its vacuum level, so a change of binding energy between faces includes that of their potentials, and spectra wouldn't show it as it stands. Members can differ in their site and coverage, and their own records have the known errors."], "members": [{"member": "bare Ru(0001)", "note": "3d5/2 of surface Ru bonded to 9 Ru, and to O of the species; its sort is unchecked against measurements", "r²SCAN": -0.16, "RPBE": -0.17, "PBEsol": -0.13}, {"member": "Ru(0001), with a quarter layer of O in hcp hollows (2×2)", "note": "3d5/2 of surface Ru bonded to 9 Ru, and to O of the species; its sort is unchecked against measurements", "r²SCAN": -0.3, "RPBE": -0.28, "PBEsol": -0.24}], "agreement": {"margin": 0.1, "all methods": {"on_each_member's_sign": {"agree": 2, "disagree": 0}, "on_each_pair's_order": {"agree": 1, "disagree": 0}}, "RPBE against r²SCAN": {"on_each_member's_sign": {"agree": 2, "disagree": 0}, "on_each_pair's_order": {"agree": 1, "disagree": 0}, "mean_difference": 0.005, "mean_absolute_difference_as_percent_of_the_mean_size": 6.5, "mean_absolute_difference_in_changes_between_members_as_percent_of_their_mean_size": 21.4}, "PBEsol against r²SCAN": {"on_each_member's_sign": {"agree": 2, "disagree": 0}, "on_each_pair's_order": {"agree": 1, "disagree": 0}, "mean_difference": 0.045, "mean_absolute_difference_as_percent_of_the_mean_size": 19.6, "mean_absolute_difference_in_changes_between_members_as_percent_of_their_mean_size": 21.4}}}]}